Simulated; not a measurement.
{"formula": "Ca6HfO8", "space_group": "Fm-3m", "property": "point defect", "of": {"defect": "Al on Hf's site"}, "method": {"name": "r²SCAN supercell at one k-point, searched from several starting structures in PBEsol, relaxed in VASP, given its energies by single points in our DFT code, corrected for its size, and set against HSE06's band edges", "program": "VASP 6.6.1 for the supercells' structures, with our DFT code for their energies, our DFT code for the band edges and the permittivity, and pydefect 0.10.1 for the correction", "known_error": "Twenty-four acceptors' levels were 0.26 eV from measured ones on average, and mostly too deep, and localised holes were up to 0.8 eV too deep; formation energies were 0.5 eV off for Schottky and Frenkel pairs, nearly all in halides, and a like calculation of neutral oxygen vacancies was 0.8 eV off. All those tests but the oxygen vacancies' had VASP's energies for the supercells, and not our DFT code's. The cells weren't relaxed again in our DFT code, which would usually change the energies only slightly. A capture's relaxation and emission peak are more sensitive to that."}, "notes": ["This Al has no valence electron left to give once the defect's charge is −1, so at +1 the further holes are on the host's atoms. Only the nearest neighbours are listed, so longer bonds may be left out. HSE06 often makes so wide a gap too narrow, by a few tenths of an eV or, in the widest, by over 2 eV, so levels may lie further from one edge or both than is given, and one just inside the true gap may be missed. The edges' error also passes into the formation energies of charged states, and of those with a shallow or localised carrier.", "The remaining notes are on the crystal's structure and ground state.", "The gap in r²SCAN is typically 20 to 30% too narrow, by our tests."], "structure": {"cell": {"a": 9.529}, "sites": [["Ca", "24d", 0, 0.25, 0.25], ["Hf", "4a", 0, 0, 0], ["O", "8c", 0.25, 0.25, 0.25], ["O", "24e", 0.2202, 0, 0]], "relaxed_in": "r²SCAN", "starting_structure": "a calculated one from the Materials Project"}, "values": {"host_band_gap_eV": 5.85, "stable_charges": [1, 0, -1], "transition_levels": [{"charges": "+1/0", "above_valence_band_eV": null, "below_conduction_band_eV": null}, {"charges": "0/-1", "above_valence_band_eV": 1.48, "below_conduction_band_eV": 4.37, "kind": "hole localised at the defect"}], "formation_energy_with_fermi_level_at_valence_band_top_eV": {"+1": null, "0": 1.91, "-1": 3.39}, "formation_energy_with_fermi_level_in_mid_gap_eV": 0.47, "growth_for_these_energies": {"favours_the_defect": "most", "chemical_potentials_from_elements_at_0_K_eV": {"Al": -6.8, "Hf": -9.63}, "in_equilibrium_with": ["the phases into which the crystal would decompose, in its place", "O₂ gas at 1000 K and 1 bar", "solid CaHfO₃ from the Materials Project", "solid Ca₂Al₂O₅ from the Materials Project"]}, "unpaired_electrons": {"+1": null, "0": 1, "-1": 0}, "capture_of_a_carrier": {"charge_before": 0, "captures": "electron", "zero_phonon_line_eV": 4.37, "relaxation_energy_eV": 1.31, "mean_phonon_energy_meV": 56, "huang_rhys_factor": 23.3, "classical_barrier_to_nonradiative_capture_eV": 1.78, "emission_peak_if_radiative_eV": 3.05, "emission_width_at_300_K_eV": 0.72}}, "ground_state": {"method": "r²SCAN", "program": "our DFT code", "energy_above_hull_meV_per_atom": 12, "magnetic_order": "none"}, "notes_on_the_results": {"notes": ["Charges from +3 to −1 were calculated, in a supercell of 60 atoms whose images lie 9.5 Å apart. There, at one mean-value k-point, away from Γ, VASP relaxed 14 defect structures with PBEsol, and then, with r²SCAN, the best at each charge that the defect held. A relaxation stops, often at its first step in the second functional, once it is predicted to gain under 4 meV more in the first or 8 meV in the second, and that gain is counted. One that runs out of steps may have up to 50 meV left. The size correction (after Kumagai and Oba) uses a static permittivity of 12.4.", "Aligned by the mean electrostatic potential, HSE06's valence-band top lies 0.72 eV below r²SCAN's, and its conduction-band bottom 0.39 eV above r²SCAN's, whose gap is 4.73 eV with the supercell's settings. These values leave out spin–orbit coupling, which narrows the ground state's gap by 0.04 eV. Unless it is said below, a deep level stays put while those edges move, so its depth changes by that edge's shift.", "The formation energies and levels are from single points in our DFT code with r²SCAN, at the same k-point, on the structures that VASP relaxed: the perfect cell's and the defect's at charges of +2, +1, 0 and −1, and also as the trapped hole distorts it. The elements' energies are our DFT code's too, as the chemical potentials are. The structures, the spins, the orbitals that decide which states count and the relaxation that follows a capture are VASP's. So are r²SCAN's own gap and band edges above, and the energy by which the perfect crystal traps a carrier, which therefore compares only roughly with the energies here.", "The level (+1/0) isn't settled, since if the localised hole comes out too deep, it comes out too near the valence band. At the level (0/−1) the hole is localised on a pair of O that were 2.84 Å apart. Its energy is taken from the orbital that it empties, in the distorted cell with that orbital filled, since r²SCAN would spread it out, and moves with the valence-band top from r²SCAN to HSE06.", "At a charge of −1, it has 6 O at 2.01 Å, where Hf had 6 O at 2.10 Å. At a charge of +1, it has 6 O at 1.83 to 1.99 Å, where Hf had 6 O at 2.10 Å, and lies 0.3 Å off the site, and 2 O atoms have moved 0.7 Å off their sites, and two O have formed a bond of 1.55 Å. At a charge of 0 the defect has the localised hole. It is shared by two O, which close from 2.84 to 2.46 Å and hold 45% of its orbital each.", "These energies put the crystal 12 meV per atom above its competing phases of other formulas, which is within the functional's error, so it is taken as level with them, which narrows the chemical potentials' range or fixes them.", "At a charge of 0 the defect can capture an electron from the conduction-band bottom, which frees 4.37 eV. The atoms then move, by 2.0 amu^½ Å in mass-weighted distance, and give 1.31 eV to phonons, so the emission peaks at 3.05 eV. Of that relaxation, 0.42 eV is the correction for the cell's size, mostly for the ions' polarisation beyond it. The motion and its forces are only those within the cell. By the forces that set off that motion, the phonons' mean energy is 56 meV, and so the Huang–Rhys factor is 23. That makes the band 0.64 eV wide at half its height in the cold, and 0.72 eV at 300 K. The two states' parabolas cross 1.8 eV up, which is the classical barrier to capture without light. Any error in HSE06's gap passes into these energies. Stiff modes rule the phonons' mean energy, so the Huang–Rhys factor is a lower bound. In our tests in GaN, this method's emission peaks were 0.15 to 0.9 eV too low.", "By this method a hole also traps itself in the perfect crystal, by 0.51 eV, so no more than the rest of its depth binds it to the defect.", "O₂ is taken as no richer than at 1000 K and 1 bar, and all else is at 0 K. With the Fermi level less than 2.46 eV below the conduction-band bottom its energy is below zero, so it would form until it had pushed the Fermi level back.", "With two or more holes, this defect may have a lower structure than the search found, since two O atoms can then bond, and not every pair was tried. So the values that this is likeliest to change aren't given, and the others are for the structures that were found."]}, "run_times": {"this_property": ["Our DFT code, r²SCAN single point, 7 runs: from 7 s (15 atoms, 4×4×4 k-mesh) to 2.7 min (60 atoms, 1 k-point, spin-polarised, charged cell) on 4 vCPUs, summing to 7.4 min.", "Our DFT code, HSE06 single point (15 atoms, 3×3×3 k-mesh): 24 s on 16 vCPUs (AMD EPYC).", "Our DFT code, r²SCAN single point with band energies, 2 runs (15 atoms, 5×5×5 k-mesh): 7 s (bands at 4 k-points) and 26 s (bands at 14 k-points) on 4 vCPUs.", "Our DFT code, r²SCAN DFPT Γ-point phonons, permittivity and Born charges with their ground state (15 atoms, 4×4×4 k-mesh, further k-points of its own for the field's response): 23 s on 16 vCPUs (AMD EPYC).", "pydefect, finite-size charge corrections, 19 runs: 2 to 3 s each on 4 vCPUs (AMD EPYC), summing to 46 s.", "Its runs, timed or not, include those on the perfect crystal, and any on an element, but not those behind its hull of competing phases."]}}